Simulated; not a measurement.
{"formula": "LuPu2O4", "space_group": "Fd-3m", "property": "band gap", "method": {"name": "HSE06, without phonons or spin–orbit coupling", "program": "dft", "known_error": "We have no test on such magnets, and in our tests on four magnetic dioxides of actinides HSE06 missed the measured gap by 0.3 eV on average."}, "notes": ["HSE06 with spin–orbit coupling isn't set up here for magnets.", "Spin–orbit coupling, which is left out, splits a partly filled f shell, and may change this gap markedly.", "The remaining notes are on the crystal's structure and ground state.", "A partly filled 5f shell has several states in r²SCAN, and a calculation can end in one that is up to 0.1 eV per atom above the lowest, with another gap and another ranking of the magnetic orders. In our tests, r²SCAN's volumes for metals with moments on plutonium ran from 6% too small to 10% too large.", "The ground state's moments on plutonium are the spins alone, without the orbital moments that spin–orbit coupling brings. The real moments on plutonium, and their order, may be quite different, and in many such metals they vanish.", "DFT can miss strong correlation in the 5f bands of plutonium, so the real states at the Fermi level may be quite different.", "Without a U, r²SCAN can turn an insulating oxide or halide with moments into a metal.", "r²SCAN can give a metal moments that are too large, or that the real one lacks, and can choose the wrong order."], "caution": "The crystal's structure or ground state is in some doubt; see the notes after the results.", "values": {"band_gap_eV": 0.14, "gap_type": "direct", "valence_top_at": "Γ", "conduction_bottom_at": "Γ", "least_direct_gap_eV": 0.14, "band_gap_with_spin_orbit_eV": null}, "structure": {"origin_choice": 2, "cell": {"a": 9.721}, "sites": [["Lu", "8a", 0.125, 0.125, 0.125], ["Pu", "16d", 0.5, 0.5, 0.5], ["O", "32e", 0.2504, 0.2504, 0.2504]], "relaxed_in": "r²SCAN", "starting_structure": "a calculated one from the Open Quantum Materials Database"}, "ground_state": {"method": "r²SCAN", "program": "dft", "energy_above_hull_meV_per_atom": 213, "band_gap_eV": 0.0, "band_gap_with_spin_orbit_eV": 0.0, "magnetic_order": "ferromagnetic", "kind_of_order_is_decided_in_this_method": false}, "notes_on_the_results": {"notes": ["Both edges belong to the majority spin.", "The remaining notes are on the crystal's structure and ground state.", "A distortion to a lower symmetry strains the crystal by up to 0.5% and shifts atoms by up to 0.03 Å, which is averaged out in the structure that is given."]}, "run_times": {"this_property": ["HSE06 single point with band energies, 4 runs (14 atoms, 4×4×4 k-mesh, spin-polarised): from 16 min (bands at 3 k-points) to 22 min (bands at 1 k-point) on 16 vCPUs (Intel Xeon), summing to 76 min.", "PBEsol+U single point, 2 runs (14 atoms, 16 k-points, spin-polarised): 37 to 39 s each on 4 vCPUs (Intel Xeon).", "PBEsol+U search for the lowest filling of the orbitals (14 atoms, 16 k-points, spin-polarised, light settings): 12 min on 4 vCPUs (Intel Xeon).", "Together these used 21 vCPU-hours."]}}